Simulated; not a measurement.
{"material": "amorphous Al₆₉Si₃₁ oxide", "family": "silicate glasses and oxynitrides", "design": {"base": "Al", "second": "Si", "second_percent": 31, "third": null, "third_percent": 0, "fourth": null, "fourth_percent": 0, "nitrogen": 0}, "nominal_atomic_percent": {"Al": 25.99, "O": 62.34, "Si": 11.68}, "method": "One cell of this glass, which learned potentials quenched from the melt and DFT then relaxed. One cell's values scatter about the glass's. Springs kept the hot anions from pairing. So fast a quench leaves more disorder than a real glass has, and the composition may really crystallise or unmix. VASP then calculated the cells in r²SCAN+rVV10 at one k-point, without spin. A learned potential proposes how the ions follow a strain or a field, and directions in which it slides are pinned. That can leave one cell's modulus a fifth too high. The moduli are Voigt's averages, an upper bound. Neighbours are counted within 1.32 times the cation's usual distance to its three nearest anions, and their means are over the cations. The mean bond length averages each kind of bond's median. The formation energy is from the elements' crystals and molecules, with no correction. The electrons' responses are plain r²SCAN's. The spectrum is of independent electrons on a finer mesh, with the empty bands raised by HSE06's shift. Tauc's line is fitted where α is 30,000 to 200,000 per cm, and no gap is given where it ends well below the cells' lowest transitions. The index is at 633 nm, from ε∞ in a finite field, with that spectrum's dispersion.", "check_against_measurements": {"summary": "Against measurements on dense films and bulk glasses of oxides and oxynitrides, this method's mean error, and its root-mean-square error in a change, were: density 1% low and 5% (45 cases); Young's modulus 18% low and 21% (29 cases); index 1% high and 3% (34 cases); dielectric constant κ 3% low and 37% (76 cases); Tauc gap 13% low and 23% (31 cases, and 1 with no value). Over amorphous materials of all sorts, they were 1% high and 2% for 50 bond lengths, and 1% high and 13% for 53 coordination numbers. No formation energy or thermal conductivity was compared.", "properties": {"density": {"bar": "met", "least_change_taken_as_resolved": "12%"}, "Young's modulus": {"bar": "missed, with an error in a change of 21% (23% among films), against a bar of 11% and 64% for predicting no change", "least_change_taken_as_resolved": "26%"}, "refractive index": {"bar": "missed, with an error in a change of 4.1% among films, against a bar of 3.5% and 19% for predicting no change", "least_change_taken_as_resolved": "7%"}, "dielectric constant κ": {"bar": "missed, with an error in a change of 37% (45% among films), against a bar of 15% and 90% for predicting no change", "least_change_taken_as_resolved": "45%"}, "Tauc gap": {"bar": "missed, with an error in a change of 23%, against a bar of 9% and 39% for predicting no change", "least_change_taken_as_resolved": "26%"}, "mean bond length": {"bar": "missed, with an error in a change of 2.7% among films, against a bar of 2% and 22% for predicting no change", "least_change_taken_as_resolved": "4%"}, "mean coordination number": {"bar": "missed, with an error in a change of 13% (15% among films), against a bar of 10% and 69% for predicting no change", "least_change_taken_as_resolved": "17%"}}}, "atoms_in_the_cell": {"Al": 26, "O": 61, "Si": 11}, "density_g_per_cm3": 2.934, "mean_coordination": 4.541, "mean_bond_length_angstrom": 1.765, "formation_energy_ev_per_atom": -3.106, "static_dielectric_constant": 8.753, "refractive_index": 1.623, "tauc_gap_ev": 5.967, "electronic_dielectric_constant": 2.6, "hse06_gap_between_levels_at_gamma_ev": 5.605, "failures": ["It gave no elastic constants. They came out unstable, which this method's noise can cause."], "structure_from_the_learned_potential": {"cubic_cell_side_angstrom": 10.44, "positions_angstrom": {"Al": [[2.569, 4.788, 6.072], [6.015, 9.123, 5.669], [4.84, 4.148, 2.664], [0.534, 10.059, 6.972], [6.592, 4.169, 10.368], [9.814, 8.806, 2.12], [0.622, 1.178, 2.608], [4.857, 5.386, 7.945], [4.65, 9.253, 3.294], [5.23, 1.559, 1.711], [1.044, 6.252, 3.557], [3.812, 2.343, 7.265], [3.924, 8.677, 8.133], [8.363, 9.042, 10.155], [8.786, 2.281, 9.491], [3.142, 10.069, 5.986], [3.301, 0.688, 9.363], [8.265, 2.659, 4.936], [6.693, 1.424, 7.841], [3.023, 1.825, 4.054], [10.345, 4.784, 6.321], [8.015, 2.531, 1.976], [0.916, 2.797, 8.431], [1.534, 8.922, 3.912], [4.039, 6.319, 10.322], [7.505, 6.331, 6.159]], "O": [[6.947, 1.077, 2.229], [1.227, 4.256, 7.348], [8.372, 9.333, 2.934], [4.535, 2.334, 3.227], [6.501, 5.342, 7.227], [3.492, 6.362, 6.066], [5.015, 7.758, 4.216], [9.573, 1.904, 2.377], [0.032, 1.679, 9.58], [4.441, 9.606, 9.59], [4.217, 7.003, 8.572], [7.696, 5.953, 4.539], [7.92, 0.878, 8.953], [4.665, 7.609, 0.903], [9.094, 7.692, 0.769], [1.112, 5.203, 2.216], [0.248, 9.641, 8.614], [4.503, 8.99, 6.472], [9.698, 10.005, 0.499], [2.566, 2.136, 8.496], [2.549, 7.319, 3.75], [6.783, 9.216, 0.35], [1.127, 1.235, 4.338], [4.029, 5.087, 4.01], [8.75, 5.562, 2.17], [3.889, 1.804, 0.399], [7.406, 2.876, 6.466], [7.305, 8.046, 6.202], [1.526, 9.33, 5.676], [6.853, 10.303, 6.828], [6.107, 5.378, 2.473], [7.566, 5.672, 10.222], [5.99, 3.156, 1.326], [3.589, 1.343, 5.774], [6.089, 9.974, 4.12], [3.956, 4.092, 7.072], [5.032, 4.963, 9.698], [0.974, 5.601, 5.209], [8.153, 1.016, 4.572], [2.324, 6.19, 0.008], [9.93, 3.273, 5.33], [1.938, 0.156, 10.431], [9.401, 9.664, 6.351], [7.726, 3.569, 3.5], [10.23, 5.464, 10.396], [0.151, 7.731, 3.366], [8.805, 5.358, 6.88], [8.255, 3.2, 0.409], [3.226, 9.991, 4.012], [2.746, 10.0, 7.81], [0.805, 9.875, 2.567], [1.599, 3.596, 0.07], [8.187, 8.494, 8.534], [6.878, 3.331, 8.755], [0.666, 1.517, 6.872], [4.986, 1.432, 8.151], [2.164, 3.245, 5.126], [4.787, 10.084, 1.732], [2.126, 2.108, 2.297], [3.572, 4.227, 1.473], [9.299, 3.415, 8.196]], "Si": [[8.114, 9.253, 7.153], [1.25, 5.179, 0.615], [7.809, 4.074, 7.6], [0.441, 0.092, 9.911], [3.864, 6.614, 4.5], [7.526, 5.221, 3.155], [2.799, 2.91, 1.003], [5.231, 9.049, 0.483], [8.87, 6.058, 0.614], [0.834, 2.32, 5.472], [7.52, 0.107, 3.433]]}}, "structure_relaxed_by_dft": {"cubic_cell_side_angstrom": 10.398, "positions_angstrom": {"Al": [[2.608, 4.752, 5.961], [5.997, 9.109, 5.647], [4.792, 4.142, 2.708], [0.624, 9.975, 7.003], [6.537, 4.136, 10.298], [9.756, 8.769, 2.088], [0.616, 1.178, 2.597], [4.817, 5.381, 7.886], [4.626, 9.218, 3.262], [5.221, 1.576, 1.71], [1.034, 6.226, 3.517], [3.807, 2.328, 7.229], [3.867, 8.637, 8.091], [8.328, 9.057, 10.073], [8.77, 2.235, 9.482], [3.129, 10.014, 5.929], [3.33, 0.717, 9.329], [8.241, 2.641, 4.92], [6.662, 1.418, 7.846], [3.013, 1.781, 4.037], [10.33, 4.782, 6.291], [7.981, 2.553, 1.97], [0.918, 2.785, 8.398], [1.508, 8.887, 3.875], [4.006, 6.279, 10.282], [7.516, 6.32, 6.171]], "O": [[6.927, 1.089, 2.203], [1.25, 4.217, 7.293], [8.31, 9.27, 2.909], [4.515, 2.333, 3.225], [6.485, 5.323, 7.206], [3.484, 6.371, 6.082], [4.999, 7.733, 4.207], [9.541, 1.928, 2.355], [0.052, 1.647, 9.544], [4.398, 9.563, 9.536], [4.198, 6.982, 8.55], [7.802, 5.906, 4.567], [7.878, 0.83, 8.974], [4.625, 7.575, 0.914], [9.035, 7.677, 0.73], [1.075, 5.175, 2.181], [0.249, 9.533, 8.635], [4.493, 8.972, 6.458], [9.655, 9.982, 0.523], [2.57, 2.131, 8.463], [2.539, 7.301, 3.714], [6.748, 9.179, 0.325], [1.108, 1.206, 4.322], [3.913, 5.044, 4.068], [8.657, 5.542, 2.126], [3.902, 1.833, 0.397], [7.381, 2.86, 6.438], [7.303, 8.036, 6.136], [1.528, 9.247, 5.634], [6.847, 10.288, 6.797], [6.027, 5.398, 2.63], [7.487, 5.648, 10.142], [5.974, 3.199, 1.355], [3.588, 1.321, 5.754], [6.051, 9.956, 4.096], [3.974, 4.062, 6.997], [4.982, 4.919, 9.636], [1.0, 5.574, 5.161], [8.147, 0.999, 4.546], [2.286, 6.184, 10.374], [9.892, 3.26, 5.322], [1.971, 0.162, 0.002], [9.424, 9.642, 6.358], [7.692, 3.553, 3.498], [10.149, 5.447, 10.317], [0.134, 7.694, 3.333], [8.802, 5.341, 6.912], [8.212, 3.197, 0.394], [3.21, 9.979, 3.973], [2.666, 9.942, 7.746], [0.793, 9.836, 2.536], [1.59, 3.591, 0.044], [8.14, 8.429, 8.477], [6.833, 3.269, 8.709], [0.68, 1.491, 6.865], [4.945, 1.388, 8.147], [2.161, 3.201, 5.08], [4.771, 10.06, 1.711], [2.116, 2.099, 2.279], [3.55, 4.247, 1.484], [9.27, 3.368, 8.187]], "Si": [[8.109, 9.225, 7.108], [1.21, 5.169, 0.578], [7.792, 4.046, 7.584], [0.466, 0.07, 9.901], [3.836, 6.61, 4.504], [7.497, 5.208, 3.186], [2.787, 2.921, 0.998], [5.199, 9.011, 0.468], [8.79, 6.051, 0.576], [0.831, 2.292, 5.463], [7.487, 0.107, 3.408]]}}, "run_times": ["melt and quench on the learned potential PET-MAD-S 1.6, 6 runs (98 to 101 atoms): 2,888 to 3,543 s each on 4 vCPUs (Intel Xeon).", "r²SCAN+rVV10 relaxation in VASP, 6 runs (98 to 101 atoms): 196 to 472 s each on 16 vCPUs (AMD EPYC, Intel Xeon).", "r²SCAN response to a field in VASP, 4 runs (98 to 101 atoms): 432 to 685 s each on 16 vCPUs (AMD EPYC, Intel Xeon).", "r²SCAN+rVV10 force constants in VASP, 4 runs (98 to 101 atoms): 333 to 536 s each on 16 vCPUs (AMD EPYC, Intel Xeon).", "r²SCAN+rVV10 elastic constants in VASP, 5 runs (98 to 101 atoms): 475 to 720 s each on 16 vCPUs (AMD EPYC, Intel Xeon).", "HSE06 levels in VASP, 4 runs (98 to 101 atoms): 95 to 150 s each on 16 vCPUs (AMD EPYC, Intel Xeon).", "r²SCAN optical spectrum in VASP, 4 runs (98 to 101 atoms): 277 to 398 s each on 16 vCPUs (Intel Xeon).", "r²SCAN response to a field in VASP (again, by damped steps, as the Born charges had missed their sum rule) (101 atoms): 939 s on 16 vCPUs (Intel Xeon).", "r²SCAN+rVV10 elastic constants in VASP, with no result: 821 s on 16 vCPUs (AMD EPYC)."]}